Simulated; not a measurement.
{"formula": "Ni2Ge3", "space_group": "Pnma", "property": "relaxed structure and formation energy", "method": {"name": "r²SCAN", "program": "dft", "known_error": "On alloys and other crystals with few anions or none in our tests, it missed measured formation enthalpies by 0.05 eV per atom and volumes by 1.5% on average. Its competing phases and elements may have used any of our builds. Put on one zero, their energies agreed within 0.13 meV per atom in nine of ten, but about one magnetic run in fifty ended in another state."}, "notes": ["A learned potential took the relaxation's first steps, and DFT finished it. No distortion of lower symmetry was looked for, except any that an order of spins or orbitals brings, so the crystal may be unstable against one.", "The hull is built from a list of measured and predicted phases of these elements, in the same method. Most of those were relaxed by a learned potential and then loosely by DFT, which in a few left the potential's cell as it was.", "In our tests the cohesive energies of 22 transition metals missed by 0.4 eV per atom on average, and a compound carries its elements' errors in proportion.", "The states at the Fermi level are averaged over about 0.1 eV.", "A label such as Ni1 counts that element's sites, in the structure's order.", "The formation energy is relative to ferromagnetic fcc Ni and diamond Ge.", "Our list of phases has no other structure of this formula, so none was compared."], "values": {"formation_energy_eV_per_atom": -0.124, "energy_above_hull_meV_per_atom": 86, "cohesive_energy_eV_per_atom": 4.31, "band_gap_eV": 0.0, "states_at_fermi_level_per_eV_per_atom": 0.21, "unenhanced_sommerfeld_coefficient_mJ_per_K2_per_mol_of_atoms": 0.5, "density_g_per_cm3": 7.61, "volume_Å3_per_atom": 14.63, "magnetic_order": "none", "dimensions_of_bonding": 3, "is_polar": false, "nearest_neighbours_Å": {"Ni–Ge": 2.36}, "neighbours": {"Ni1": "6 Ge at 2.38 to 2.46 Å and 3 Ni (2 at 2.73 and 1 at 2.74 Å)", "Ni2": "6 Ge (2 at 2.36, 3 at 2.38 and 1 at 2.42 Å) and 1 Ni at 2.74 Å", "Ge1": "5 Ni (2 at 2.36, 1 at 2.42 and 2 at 2.46 Å) and 2 Ge at 2.79 Å", "Ge2": "3 Ni at 2.38 Å and 1 Ge at 2.53 Å", "Ge3": "4 Ni (1 at 2.38, 2 at 2.40 and 1 at 2.42 Å) and 1 Ge at 2.53 Å"}, "lowest_mixture_of_other_formulas": [{"formula": "NiGe", "space_group": "Pnma", "share_of_atoms": 0.8, "formation_energy_eV_per_atom": -0.263, "structure_is_from": "the Materials Project"}, {"formula": "Ge", "share_of_atoms": 0.2}], "energy_above_that_mixture_meV_per_atom": 86}, "structure": {"cell": {"a": 15.959, "b": 3.084, "c": 5.946}, "sites": [["Ni", "4c", 0.0007, 0.25, 0.1899], ["Ni", "4c", 0.3332, 0.25, 0.2067], ["Ge", "4c", 0.0704, 0.25, 0.5515], ["Ge", "4c", 0.2672, 0.25, 0.8475], ["Ge", "4c", 0.3911, 0.25, 0.5826]], "relaxed_in": "r²SCAN", "before_relaxation": {"source": "a guess, made by putting other elements into another crystal's structure, and relaxing or resizing it with learned potentials", "space_group": "Pnma", "cell": {"a": 16.022, "b": 3.119, "c": 5.862}, "sites": [["Ni", "4c", 0.0003, 0.25, 0.1909], ["Ni", "4c", 0.3335, 0.25, 0.21], ["Ge", "4c", 0.0709, 0.25, 0.5552], ["Ge", "4c", 0.2661, 0.25, 0.8478], ["Ge", "4c", 0.3928, 0.25, 0.5903]]}}, "notes_on_the_results": {"notes": ["The relaxed crystal is itself among the listed phases, one built by analogy with a form of Pt₂Ge₃.", "No lower state came from starting with parallel spins."]}, "run_times": {"relaxation_and_ground_state": ["The learned potential PET-OMat, first guess at the structure, which DFT may not use (20 atoms): 8 s on 4 vCPUs (AMD EPYC).", "r²SCAN single point, 2 runs (20 atoms): 24 s (120 k-points, light settings) and 33 s (30 k-points, spin-polarised) on 4 vCPUs (AMD EPYC).", "r²SCAN single point, 3 runs (20 atoms): from 15 s (120 k-points, spin-polarised, light settings) to 18 s (336 k-points) on 16 vCPUs (AMD EPYC), summing to 49 s.", "r²SCAN relaxation, 2 runs (20 atoms): 19 s (140 k-points, 6 steps) and 28 s (336 k-points, 4 steps) on 16 vCPUs (AMD EPYC).", "r²SCAN single point with band energies (20 atoms, 160 k-points, bands at 156 k-points): 24 s on 16 vCPUs (AMD EPYC).", "Together these used 36 vCPU-minutes."]}}